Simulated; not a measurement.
{"property": "capture of carriers at a defect's level", "host": "wurtzite AlN", "formula": "AlN", "space_group": "P6_3mc", "defect": "an interstitial N next to an interstitial N", "symbol": "N_i–N_i", "level": "(+1/0)", "series": ["Capture at the levels of N_i–N_i in wurtzite AlN", "Capture at the (+1/0) level of N_i in wurtzite AlN, alone and with a neighbouring defect"], "method": "Every value is calculated by DFT, and not measured, in our plane-wave PAW DFT code. Each is under its method's name: the screened hybrid HSE06; DD-r²SCAN, which is r²SCAN with a share of 1/ε∞ = 0.236 of unscreened exact exchange; the middle-range hybrid HISS; or plain r²SCAN, whose gap is too narrow. The cell has 160 sites, on r²SCAN's lattice, with one mean-value k-point and smooth cutoffs centred on 480 eV (HSE06 and HISS) and 510 eV (DD-r²SCAN and r²SCAN). Each charge's start came from a search of many sites, shapes and spins in r²SCAN and HSE06, on an earlier build. HSE06 relaxed those starts. To find two states that a downhill path joins, one charge's structure is then given the other charge and relaxed. Each method relaxed both states at those spins, and followed each along the line through the minima, with closed shells kept unpolarised. Lower electronic states were searched for at both minima's structures, and not at the other points. The points take a looser SCF tolerance than the default, which moved a test's energy by under 0.2 meV. Where the carrier leaves its orbital on the defect, the difference of the two curves is extended as a straight line. Levels have Kumagai and Oba's correction (Phys. Rev. B 89, 195205), and count from that method's own band edges. The ions beyond the cell are added, as a second vibration that a point charge displaces, to the relaxation energies, Huang–Rhys factors, light, barriers and cross-sections. Cross-sections follow Alkauskas, Yan and Van de Walle (Phys. Rev. B 90, 075202), on each method's anharmonic curves. All take HSE06's electron–phonon coupling with the bands within 26 meV of the edge, uncorrected for the cell's charge, and a point charge's Sommerfeld factor at HSE06's harmonic mean mass. That analysis is by our own code. There is no spin–orbit coupling, dispersion term, vibrational entropy or narrowing of the gap by vibrations.", "lab_check": {"result": "This kind missed most of the marks that were set before it was compared with measurements. Only its levels passed. The figures are HSE06's, mostly for Si, Ge and GaN, and no gate oxide or silicon nitride was checked.", "levels": "Passed in HSE06 and DD-r²SCAN, and missed in the other two. 55 of 57 were found, and missed by 0.13 eV on average (10% of the gap), and by up to 0.67. DD-r²SCAN's missed by 0.13, HISS's by 0.18 and r²SCAN's by 0.28. Differences within a host missed by 0.14 eV, which is 90% of their mean size, though those over 0.2 eV had the right sign in 93% of pairs. The only three in oxides (Ga₂O₃ and ZnO) were all about 0.4 eV too shallow (34 to 71% of their depth). HSE06's gaps of GaN and AlN are 8% too narrow, and the other hybrids' 5 to 16% too wide. Oxides' gaps may be further off.", "relaxation_energies": "Missed. 20 were too large by 0.17 eV on average (53% of the measured mean), as an offset and not a factor, and the other hybrids' were larger still. In GaN about 0.07 eV of that comes from how the measured ones are defined. Changes within a host were good to 28%, and those over 0.1 eV had the right sign in 96% of pairs. Ten phonon energies were 37% too low, largely as they leave out the ions beyond the cell.", "light": "Missed. All 16 energies were too low, by 0.45 eV on average (17%; DD-r²SCAN's missed by 12% and HISS's by 11%) and by up to 1.3 in ZnO, though changes over 0.2 eV within a host all had the right sign. Ten widths in GaN were within 11% on average, but their order was unreliable.", "cross_sections": "Missed badly. 30 of 44 got a value. The 16 that release under three times their relaxation energy were off by a median factor of 10, and by up to 10⁵. The other 14 were off by a median factor of about 6,000, and by up to 10¹⁰ or more, nearly all too low, as were all 7 at attractive centres.", "barriers": "Missed. The cross-sections' own had a value for only 11, which missed by 0.02 eV on average, or as much as their size. Of the 16 classical barriers on the curves, 8 were under 0.1 eV, and the rest were 0.12 to 2.3 eV. So a high barrier or a small cross-section here doesn't show that the real capture is slow."}, "known_error": "A random sample, of 69 levels of 25 defects, was repeated in HSE06 in a cell about twice as large, at one k-point. In gaps over 2 eV the levels moved by 0.3% of the gap on average, the relaxation energies by 1.5% of their mean and the barriers by 5% of theirs. In narrower gaps those were 1.3%, 7% and 27%, the last mostly in a few cases. Cross-sections typically moved under twofold, but at worst by over 10⁵ (in Ge). By the later, fuller set of those repeats, about one in nine distances between the minima, and one in seven Huang–Rhys factors, moved by 10% or more. Searching 26 crossings in all coordinates changed their barriers by about 20% of their mean, and lowered 5 by over 0.1 eV. In a small cell, VASP's HSE06 repeated 172 sums of the two relaxation energies to 0.3% of their mean in the wider gaps, and to 0.5% in the narrower. In one more it ended in another electronic state, and was 55% higher. A barrier that rests on an extended curve is rough. Searching 61 defects again, with three times the random moves, found a lower state at 7 of their 183 stable charges (4%).", "definitions": "Q is the mass-weighted distance along the straight line from the higher charge's minimum (x = 0) to the lower's (x = 1). A charge's relaxation energy is its energy at the other's structure above its own minimum. Its phonon energy is from the cell's curvature along Q about that minimum, and its Huang–Rhys factor counts the phonons in its relaxation. A barrier on the curves is the least classical energy at which the two states meet, with the carrier at its band's edge. Tunnelling or a crossing off the line can make a real activation energy far lower, and a repulsive centre's field adds to it. Marcus's is (released − λ)²/4λ, for the mean relaxation energy λ, where the two are within twofold. A capture is inverted if it releases more than the final charge's relaxation energy. Light's energies are vertical ones, between the level and that band's edge. They're given where they lie in the gap and both charges keep the carrier on the defect, and don't show that it glows. A width is at half height, for a Gaussian. It takes one vibration along the line for all those in the cell, and so is narrower than they would give wherever soft and stiff ones both take part. A cross-section is for direct capture by many phonons alone, into one final structure, and is the coefficient over √(3kT/m), with the density-of-states mass. It leaves out capture through excited or hydrogen-like states, other vibrations, Auger capture and light, so a real one can be far larger. The carrier is taken to be in its band, though many oxides trap holes by themselves. A host's atom between the sites, with an empty site beside it, has sometimes just swung aside by about 1 Å, with its bonds whole. A small v is a vacancy.", "notes_with_values_in_HSE06_unless_they_name_another_method": ["Some of these results are doubtful; see the notes after them."], "band_gap_eV": {"HSE06": 5.59, "DD-r²SCAN": 6.65, "HISS": 6.62, "r²SCAN": 4.91}, "level_above_valence_band_eV": {"HSE06": 2.67, "DD-r²SCAN": 3.16, "HISS": 3.14, "r²SCAN": 2.08}, "distance_between_the_minima_u½Å": {"HSE06": 2.22, "DD-r²SCAN": 2.27, "HISS": 2.34, "r²SCAN": 2.16}, "longest_move_of_an_atom_Å": {"HSE06": 0.32, "DD-r²SCAN": 0.34, "HISS": 0.36, "r²SCAN": 0.3}, "part_of_each_relaxation_energy_from_ions_beyond_the_cell_eV": 0.2, "states": [{"charge": 1, "net_spin_μB": 1, "structure_in_HSE06": "One N lies between the sites, with 2 N at 1.34 to 1.39 Å and 1 Al at 1.78 Å. One N lies 0.96 Å from a 4-fold site of N, with 2 N at 1.34 to 1.39 Å and 2 Al at 1.81 to 2.28 Å. Those two atoms are 1.34 Å apart. Of the host's other atoms, these have drawn apart: N–Al from 1.89 to 2.95 Å and N–Al from 1.89 to 2.89 Å.", "relaxation_energy_eV": {"HSE06": 1.33, "DD-r²SCAN": 1.42, "HISS": 1.48, "r²SCAN": 1.23}, "phonon_energy_meV": {"HSE06": 39, "DD-r²SCAN": 39, "HISS": 39, "r²SCAN": 39}, "Huang_Rhys_factor": {"HSE06": 31.0, "DD-r²SCAN": 33.0, "HISS": 35.0, "r²SCAN": 28.0}}, {"charge": 0, "net_spin_μB": 0, "structure_in_HSE06": "One N lies between the sites, with 2 N at 1.46 Å and 2 Al at 1.79 to 1.95 Å. One N lies between the sites, with 2 N at 1.46 Å and 2 Al at 1.81 to 2.11 Å. Those two atoms are 1.46 Å apart. Of the host's other atoms, these have drawn apart: N–Al from 1.89 to 2.78 Å and N–Al from 1.89 to 2.81 Å.", "relaxation_energy_eV": {"HSE06": 1.64, "DD-r²SCAN": 1.74, "HISS": 1.81, "r²SCAN": 1.56}, "phonon_energy_meV": {"HSE06": 63, "DD-r²SCAN": 65, "HISS": 67, "r²SCAN": 61}, "Huang_Rhys_factor": {"HSE06": 25.0, "DD-r²SCAN": 26.0, "HISS": 26.0, "r²SCAN": 24.0}}], "electron_capture": {"reaction": "N_i–N_i(+1) + e⁻ → N_i–N_i(0)", "centre": "attractive", "energy_released_eV": {"HSE06": 2.93, "DD-r²SCAN": 3.49, "HISS": 3.48, "r²SCAN": 2.83}, "barrier_on_the_curves_eV": {"HSE06": "not found, as the level stops moving", "DD-r²SCAN": "not found, as the level stops moving", "HISS": "not found, as the level stops moving"}, "Marcus's_barrier_eV": {"HSE06": 0.35, "DD-r²SCAN": 0.58, "HISS": 0.51, "r²SCAN": 0.37}, "emitted_light_eV": {"HSE06": 1.29, "DD-r²SCAN": 1.75, "HISS": 1.67, "r²SCAN": 1.27}, "its_width_at_0_K_eV": {"HSE06": 0.59, "DD-r²SCAN": 0.59, "HISS": 0.56, "r²SCAN": 0.6}, "absorbed_light_that_frees_the_carrier_eV": {"HSE06": 4.26, "DD-r²SCAN": 4.91, "HISS": 4.96, "r²SCAN": 4.06}, "doubts_on_the_cross_section": "An attractive centre often captures much faster through its hydrogen-like states.", "direct_multiphonon_cross_section_at_300_K_cm²": {"r²SCAN": 3.2e-17}, "in_HSE06": {"coupling_eV_per_u½Å": 0.074, "coupling_taken_at": "N_i–N_i(0)", "Sommerfeld_factor_at_300_K": 11.0}}, "hole_capture": {"reaction": "N_i–N_i(0) + h⁺ → N_i–N_i(+1)", "centre": "neutral", "energy_released_eV": {"HSE06": 2.67, "DD-r²SCAN": 3.16, "HISS": 3.14, "r²SCAN": 2.08}, "barrier_rests_on_an_extended_curve_in": "HSE06 and DD-r²SCAN", "Marcus's_barrier_eV": {"HSE06": 0.24, "DD-r²SCAN": 0.39, "HISS": 0.34, "r²SCAN": 0.08}, "emitted_light_eV": {"HSE06": 1.33, "DD-r²SCAN": 1.74, "HISS": 1.66, "r²SCAN": 0.85}, "its_width_at_0_K_eV": {"HSE06": 0.61, "DD-r²SCAN": 0.64, "HISS": 0.66, "r²SCAN": 0.57}, "absorbed_light_that_frees_the_carrier_eV": {"HSE06": 4.3, "DD-r²SCAN": 4.9, "HISS": 4.95, "r²SCAN": 3.64}, "doubts_on_the_cross_section": "With the coupling at N_i–N_i(0) instead, HSE06 gives 1.3e-19 cm².", "direct_multiphonon_cross_section_at_300_K_cm²": {"HSE06": 1.7e-17, "DD-r²SCAN": 1.4e-19, "HISS": 1e-18, "r²SCAN": 1.6e-15}, "its_range_among_the_hybrids_in_decades": 2.1, "in_HSE06": {"coupling_eV_per_u½Å": 0.11, "coupling_taken_at": "N_i–N_i(+1)", "Sommerfeld_factor_at_300_K": 1.0, "coefficient_at_300_K_cm³_per_s": 1.6e-10, "cross_section_cm²": {"150 K": 1.5e-17, "450 K": 3.1e-17}, "its_activation_energy_near_300_K_eV": 0.02}}, "agreement_between_methods": {"the_level_lies": {"in the gap's lower half": "HSE06, DD-r²SCAN, HISS and r²SCAN"}, "the_electron's_capture_is": {"inverted": "HSE06, DD-r²SCAN, HISS and r²SCAN"}, "the_hole's_capture_is": {"inverted": "HSE06, DD-r²SCAN, HISS and r²SCAN"}, "range_of_λ_among_the_hybrids_as_percent_of_its_mean": 10}, "atoms_in_HSE06": {"orbital_that_takes_the_carrier": "By Löwdin's projections at x = 0.5 and one k-point, which can make like atoms differ, it has 39% on N2 (mostly p), 26% on N1 (mostly p), 7% on N3 (mostly p) and 7% on N4 (mostly p), and 1% on the half of the atoms that is furthest from the defect.", "bonds_and_near_distances_that_change_most_Å_from_+1_to_0": ["Al3–N1 2.341 → 1.950", "Al1–N2 2.279 → 2.110", "N1–N2 1.339 → 1.461", "N3–Al4 1.968 → 1.889", "N3–N1 1.392 → 1.456", "N4–N2 1.394 → 1.455"], "columns": "atom | place at x = 0, in Å from the defect's middle | move to x = 1, in Å | moments at x = 0 and 1, in μB | Bader charges likewise", "nearest_atoms": ["N1 | -0.16 0.07 -0.65 | -0.29 0.13 0.05 | 0.29 0.00 | -0.64 -0.90", "N2 | 0.16 -0.07 0.65 | 0.23 0.01 -0.08 | 0.37 0.00 | -0.57 -0.84", "N3 | 0.10 1.25 -1.34 | 0.05 -0.03 -0.10 | 0.06 0.00 | -1.53 -1.64", "N4 | 0.07 -1.43 0.95 | -0.01 0.01 0.02 | 0.07 0.00 | -1.54 -1.66", "Al1 | 0.03 -1.67 -0.96 | -0.03 0.17 0.05 | 0.02 0.00 | 2.48 2.48", "Al2 | 0.10 1.33 1.79 | 0.02 -0.06 -0.02 | 0.03 0.00 | 2.48 2.47", "Al3 | -1.56 1.94 -0.76 | 0.05 -0.12 0.02 | 0.02 0.00 | 2.49 2.50", "Al4 | 0.08 0.94 -3.28 | 0.01 -0.01 -0.03 | 0.00 0.00 | 2.48 2.48"]}, "curves_in_HSE06": {"columns": "x | Q in u½Å | the cell's energy in eV above its own minimum, of N_i–N_i(+1) | of N_i–N_i(0). Brackets mark a point that the curve leaves out, as one charge's electrons are changing their state there or before it, and a dash one that wasn't obtained.", "points": ["-1.36 | -3.03 | 2.613 | (4.248)", "-1.07 | -2.39 | 1.446 | (3.330)", "-0.79 | -1.76 | 0.684 | 2.722", "-0.39 | -0.86 | 0.139 | 2.100", "0.00 | 0.00 | 0.000 | 1.436", "0.25 | 0.56 | 0.056 | 0.945", "0.50 | 1.11 | 0.241 | 0.479", "0.75 | 1.67 | 0.590 | 0.134", "1.00 | 2.22 | 1.134 | 0.000", "1.26 | 2.81 | 1.934 | 0.175", "1.48 | 3.29 | (2.781) | 0.621", "1.70 | 3.79 | (3.868) | 1.422", "1.93 | 4.29 | – | 2.628"]}, "host_crystal": {"primitive_cell_Å": ["3.1071 0.0000 0.0000", "-1.5536 2.6908 0.0000", "0.0000 0.0000 4.9789"], "supercell_matrix": [[-4, 0, 0], [1, -2, 2], [2, 5, 0]], "nearest_image_Å": 12.4, "means_over_directions_in_r²SCAN": {"optical_permittivity": 4.24, "static_permittivity": 8.23, "mean_longitudinal_optical_phonon_meV": 113}, "masses_of_one_band_and_valley_in_HSE06": {"electron": {"density_of_states": 0.3, "harmonic_mean": 0.3}, "hole": {"density_of_states": 1.6, "harmonic_mean": 0.64}}}, "notes_on_the_results": {"notes_with_values_in_HSE06_unless_they_name_another_method": ["In HSE06, DD-r²SCAN and HISS the level stops moving along the line before it reaches the conduction band. An excited state, which an extended curve may follow, or other motions could still take it there, so this doesn't show that electrons are captured slowly."]}, "run_times": ["HSE06 relaxation and search for lower electronic states in our DFT code, 3 runs (162 atoms): 16 to 25 s each on one H100.", "HSE06 in our DFT code: both charges' relaxations, the points of both curves, and the searches for lower electronic states (162 atoms): 139 s on one H100.", "HSE06 relaxation of the perfect supercell, and band edges in the primitive cell, in our DFT code (160 atoms): 16 s on one H200.", "HSE06 electron–phonon couplings with the band edges in our DFT code (162 atoms): 94 s on one H100.", "DD-r²SCAN in our DFT code: both charges' relaxations, the points of both curves, and the searches for lower electronic states (162 atoms): 168 s on one H100.", "DD-r²SCAN relaxation of the perfect supercell, and band edges in the primitive cell, in our DFT code (160 atoms): 17 s on one H200.", "HISS in our DFT code: both charges' relaxations, the points of both curves, and the searches for lower electronic states (162 atoms): 183 s on one H100.", "HISS relaxation of the perfect supercell, and band edges in the primitive cell, in our DFT code (160 atoms): 34 s on one H200.", "r²SCAN in our DFT code: both charges' relaxations, the points of both curves, and the searches for lower electronic states (162 atoms): 429 s on 32 vCPUs (Intel Xeon 6975P-C).", "r²SCAN relaxation of the perfect supercell, and band edges in the primitive cell, in our DFT code (160 atoms): 12 s on one H200."]}